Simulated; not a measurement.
{"formula": "C2O3F6", "space_group": "P-1", "property": "electric field gradients and quadrupole couplings", "method": {"name": "r²SCAN+rVV10", "program": "dft", "known_error": "In our tests on 74 crystals, 83 quadrupole couplings of various elements lay typically 10% from the measured ones, and within 25% four times in five, though small ones can be far off."}, "notes": ["The gradients are for atoms at rest. Vzz is the tensor's principal value of largest size. A coupling is the size of eQVzz/h, for the isotope's tabulated quadrupole moment Q (Stone, IAEA, INDC(NDS)-0833, 2021). A site's number counts its element's sites in the structure's order.", "The remaining notes are on the crystal's structure and ground state.", "In a crystal of molecules, the gap in r²SCAN+rVV10 was typically 35 to 45% narrower than by G₀W₀ in our tests."], "caution": "Some of these results are doubtful; see the notes after them.", "values": {"sites": {"C1": {"Vzz_1e21_V_per_m2": -1.13, "asymmetry": 0.14}, "C2": {"Vzz_1e21_V_per_m2": -1.13, "asymmetry": 0.11}, "O1": {"Vzz_1e21_V_per_m2": 25.1, "asymmetry": 0.98, "isotope": "17O", "quadrupole_coupling_size_MHz": 15.5, "highest_NQR_line_MHz": 4.12}, "O2": {"Vzz_1e21_V_per_m2": -38.5, "asymmetry": 0.43, "Vzz_axis": "at 89° to its shortest bond (to O)", "isotope": "17O", "quadrupole_coupling_size_MHz": 23.8, "highest_NQR_line_MHz": 6.92}, "O3": {"Vzz_1e21_V_per_m2": 25.1, "asymmetry": 0.98, "isotope": "17O", "quadrupole_coupling_size_MHz": 15.5, "highest_NQR_line_MHz": 4.12}, "F1": {"Vzz_1e21_V_per_m2": 28.0, "asymmetry": 0.04}, "F2": {"Vzz_1e21_V_per_m2": 27.9, "asymmetry": 0.04}, "F3": {"Vzz_1e21_V_per_m2": 27.9, "asymmetry": 0.05}, "F4": {"Vzz_1e21_V_per_m2": 28.1, "asymmetry": 0.04}, "F5": {"Vzz_1e21_V_per_m2": 28.1, "asymmetry": 0.02}, "F6": {"Vzz_1e21_V_per_m2": 27.9, "asymmetry": 0.04}}}, "structure": {"cell": {"a": 4.661, "b": 7.259, "c": 7.699, "alpha": 79.25, "beta": 85.58, "gamma": 83.98}, "sites": [["C", "2i", 0.0584, 0.2631, 0.3589], ["C", "2i", 0.3585, 0.2305, 0.8415], ["O", "2i", 0.0517, 0.4172, 0.2211], ["O", "2i", 0.2413, 0.5434, 0.8273], ["O", "2i", 0.375, 0.4041, 0.7306], ["F", "2i", 0.0405, 0.885, 0.6871], ["F", "2i", 0.0872, 0.1928, 0.8867], ["F", "2i", 0.095, 0.6986, 0.4973], ["F", "2i", 0.3343, 0.2251, 0.3927], ["F", "2i", 0.4887, 0.1072, 0.7482], ["F", "2i", 0.494, 0.2205, 0.9892]], "relaxed_in": "r²SCAN+rVV10", "starting_structure": "a measured one from the Crystallography Open Database"}, "ground_state": {"method": "r²SCAN+rVV10", "program": "dft", "energy_above_hull_meV_per_atom": 185, "magnetic_order": "none"}, "notes_on_the_results": {"notes": ["By Löwdin's projections, O1's p orbital along the axis of Vzz holds 1.04 electrons, and the two across it 1.70 each on average; O2's p orbital along the axis of Vzz holds 1.97 electrons, and the two across it 1.10 each on average; O3's p orbital along the axis of Vzz holds 1.04 electrons, and the two across it 1.69 each on average. These counts move charge from anions to cations, so they compare only between sites with like neighbours, and to about 0.03 electron. In our tests such counts followed large changes of a gradient, but not always those of about 10%.", "Where the asymmetry is near 1, Vzz's sign and axis say little.", "The remaining notes are on the crystal's structure and ground state.", "Its volume ends 9% smaller than in the measured structure from which it began. The calculation leaves out thermal and zero-point expansion."]}, "run_times": {"this_property": ["r²SCAN+rVV10 single point with electric field gradients (22 atoms, 160 k-points): 15 s on 16 vCPUs (Intel Xeon).", "r²SCAN+rVV10 single point (22 atoms, 160 k-points): 21 s on 16 vCPUs (Intel Xeon).", "Together these used 9.6 vCPU-minutes."]}}